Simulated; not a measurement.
{"formula": "Pt2In3", "space_group": "P-3m1", "property": "optical response and colour of a metal", "method": {"name": "r²SCAN", "program": "dft", "known_error": "In our tests on 21 metals, its reflectance near 633 nm missed the measured one by 4 percentage points in the median, but by 19 to 28 in copper, TiN and AuAl₂, and in an earlier test by 38 in VN."}, "notes": ["The spectrum is that of independent particles, without local fields or spin–orbit coupling. The free electrons' damping isn't calculated, but taken as 0.1 eV. The transitions between bands are smeared by 0.1 eV, and their lifetimes, which would smooth peaks and dips, are left out.", "A reflectance is a flat surface's at normal incidence, and the colour is that of its mirror reflection in daylight. They and ε are means over polarisations. The film is free-standing and has that mean ε, and the sunlight is AM1.5G. The sphere is far smaller than the wavelength, and a value for a range is a mean over photon energy. The dip is the lowest clear local minimum from 390 to 750 nm, and its place is only rough.", "The lowest plasmon is taken as the first energy at which ε₁ rises through zero with an ε₂ under 2, or under 5 if that zero is sharp. The strongest peak of energy loss can lie far higher. Over 8 eV ε₁ often grazes zero, so the plasmon can be many eV wide, and another zero could have counted. Its energy hasn't been tested against measurement."], "values": {"unscreened_plasma_energy_of_free_electrons_eV": 5.4, "least_unscreened_plasma_energy_over_polarisations_eV": 4.24, "polarisation_of_plasmon_and_onset": "across c", "lowest_plasmon_eV": 12.25, "interband_onset_eV": null, "reflectance_percent": {"450 nm": 55, "550 nm": 57, "633 nm": 55, "650 nm": 53}, "permittivity_at_633_nm": {"ε1": 6.8, "ε2": 27}, "dip_in_reflectance": {"wavelength_nm": 490, "reflectance_percent": 51}, "interband_ε2": {"0.5 eV": 23, "0.75 eV": 17, "1 eV": 12, "1.25 eV": 14, "1.5 eV": 17, "2 eV": 27, "3 eV": 16, "5 eV": 6.7}, "colour_CIELAB": {"L*": 80, "a*": 1, "b*": 2, "C*": 2}, "sunlight_absorbed_by_an_opaque_piece_percent": 43, "daylight_through_a_10_nm_film_percent": 20, "width_of_hyperbolic_range_eV": 0.0, "absorption_of_a_small_sphere_in_water_um2_per_um3": {"400 to 700 nm": 13, "700 to 1350 nm": 6.5}, "mean_interband_ε2_from_800_to_2500_nm": 16}, "structure": {"cell": {"a": 4.566, "c": 5.569}, "sites": [["Pt", "2d", "1/3", "2/3", 0.1623], ["In", "1a", 0, 0, 0], ["In", "2d", "1/3", "2/3", 0.6504]], "relaxed_in": "r²SCAN", "starting_structure": "a calculated one from the Materials Project"}, "ground_state": {"method": "r²SCAN", "program": "dft", "energy_above_hull_meV_per_atom": 14, "magnetic_order": "none"}, "notes_on_the_results": {"notes": ["The free electrons' plasma energy is 5.40 eV (5.9 across c and 4.2 along c). The plasmon is given for light polarised across c, where the crystal conducts best. That polarisation's ε₁ first rises through zero at 1.45 eV, but with an ε₂ of 14 that is too damped to count as a plasmon. The lowest zero that is sharp, or has little loss, is the plasmon at 12.25 eV.", "Up to 8 eV, the mean ε₂ of the transitions between bands has a local peak of 27 at 2.0 eV. For light polarised across c, the ε₂ of the transitions between bands is already over 1 at 0.3 eV, the lowest energy that is looked at, so no onset is given. A clear window, in which it stays under 1 just above the plasmon, is looked for only where the plasmon lies under 5 eV.", "At 633 nm, depending on the polarisation, it reflects 53% across c and 58% along c, a contrast of 5 points.", "Between 0.5 and 5 eV, a small sphere of it in water absorbs with its most prominent peak at 1.40 eV, where its cross-section for each volume is 8.1 μm² per μm³ and ε is −1.4 + 14i for the polarisation that absorbs most. By 5 eV that cross-section has risen further, to 69. The sphere's plasmon needs ε₁ near −3.5 and a small ε₂.", "From 2.08 eV to 2.67 eV, ε₁ is negative for one polarisation and positive for another, and that is the widest of several such stretches. But to count as hyperbolic it has to be larger in size than ε₂ in both, and no such range is 0.05 eV wide. Within that stretch it comes nearest at 2.42 eV, where ε is −1.4 + 15i across c and 2.0 + 22i along c."]}, "run_times": {"this_property": ["r²SCAN single point with independent-particle optics (5 atoms, 800 k-points, 40 empty bands): 39 min on 4 vCPUs (Intel Xeon)."]}}